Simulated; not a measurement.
{"material": "P6₃/mmc Er(0001) on P6₄22 TaSi₂(0001)", "family": "joints between two conductors", "design": {"substrate": "TaSi2", "film": "Er", "fit": 1}, "method": "One abrupt interface between two stoichiometric slabs in vacuum, at 0 K, with the film strained to the substrate. Indices are on the axes of each space group's standard setting. Each crystal was relaxed beforehand in r²SCAN+rVV10 in VASP. The learned potential PET-MAD ranked its faces and endings, and with D3 chose the arrangement, and but for magnetic metals and some other magnets set the film's thinning and inner displacements and each slab's far face, which DFT holds as they are. r²SCAN+rVV10 in our DFT code (PAW, 480 eV, dipole correction) relaxed up to 6 Å on each side of the interface, and the same atoms of each slab alone, for up to three pairs of endings. The values are those of the pair with the highest work of separation less the cost of its two cuts, which is the potential's less what the bare slabs gain in DFT.", "check_against_measurements": {"summary": "The works were compared with published values for 30 pairs. The 6 pairs of solid elements, whose values rest on estimated surface energies, were 0.27 J/m² off (root mean square), but the 24 of a metal on a carbide, nitride or boride, mostly measured as liquid drops and then raised by 28% (the median by which the solid metals' calculated surface energies exceed their liquids' measured surface tensions), were 1.3 J/m² too high on average, and their differences hardly beat predicting none (1.15 against 1.26 J/m²). The work functions of 41 faces, nearly all of elements, were 0.31 eV off, and 0.11 eV too low on average. Works between other compounds, and the distance, are unchecked. About a fifth of the library was added after this comparison: most of its magnets, ordered alloys and semimetals, every crystal of over 24 atoms, and those with Pr, Nd or a noble gas.", "properties": {"work of separation": {"bar": "missed, with an error in a change of 1.18 J/m², against a bar of 0.45 and 1.44 for predicting no change", "least_change_taken_as_resolved": "1.45 J/m²"}, "contact potential": {"bar": "missed, with an error in a change of 0.41 eV, against a bar of 0.30 and 0.82 for predicting no change", "least_change_taken_as_resolved": "0.45 eV"}}}, "known_limit": "Where our DFT code holds a lanthanide's 4f shell in the core, it uses pslibrary's PAW files with an added f projector. That projector was set by agreement with VASP, so a repeat in VASP isn't wholly independent.", "warnings": ["The 4f electrons of Er are held in the core, as for a trivalent atom, by pslibrary's PAW files with an added f projector that was set by agreement with VASP.", "Nothing tests how far the two crystals would react in time, or whether this interface could be grown. Other faces, endings or oxygen contents can give very different values."], "substrate": {"formula": "TaSi2", "space_group": "P6_422", "lattice_lengths_A": [4.767, 4.767, 6.553], "face": "(0001)", "cells_in_the_ending": 1, "outer_planes_before_relaxing": "TaSi₂, TaSi₂ at 2.2 Å", "on_the_relaxed_bare_face": "each element's outermost atom lies at a depth of 0.0 Å for Si and 0.2 Å for Ta", "bare_work_function_eV": 4.25}, "film": {"formula": "Er", "space_group": "P6_3/mmc", "lattice_lengths_A": [3.568, 3.568, 5.516], "face": "(0001)", "cells_in_the_ending": 1, "outer_planes_before_relaxing": "Er, Er at 2.8 Å", "note": "The lattice lengths are the unstrained crystal's, and the bare levels the strained film's.", "bare_work_function_eV": 3.35}, "fit": "7 cells of Er(0001) on 4 of TaSi₂(0001), with [5-4-10] along [11-20], in 78.7 Å² and 107 atoms; the film is strained by +1.0% and +1.0% in the plane and −0.8% along its normal", "values": {"work_of_separation_J_per_m2": 3.55, "shortest_distance_across_A": 2.65, "contact_potential_eV": -0.9}, "standard_errors": {}, "definitions": {"work_of_separation_J_per_m2": "The energy to part the interface into two relaxed slabs, with the film still strained.", "shortest_distance_across_A": "The shortest distance between an atom of the substrate and one of the film.", "contact_potential_eV": "The film's work function less the substrate's, on the bare faces that join."}, "search": ["the learned potential PET-MAD, with D3's dispersion, relaxed 32 placings, and has a work of separation of 3.31 J/m² for this one", "TaSi₂ ends, before relaxing and in one cell of its face, in TaSi₂, TaSi₂ at 2.2 Å", "Er ends, before relaxing and in one cell of its face, in Er, Er at 2.8 Å", "the potential has no spin, and was given Y in place of Er"], "other_endings": [], "bonding": "shortest distance across 2.65 Å (Er–Si, the film's atom first); contacts within 1.17 times their covalent radii and 0.7 Å of both atoms' shortest: Er–Si 21.6 per nm² at 2.65–3.38 Å, Er–Ta 7.6 per nm² at 2.94–3.33 Å", "structure": {"cell_A": [[9.534, 0.0, 0.0], [-4.767, 8.257, 0.0], [0.0, 0.0, 38.4]], "symbols": "Ta Si Si Ta Si Si Ta Si Si Ta Si Si Ta Si Si Ta Si Si Ta Si Si Ta Si Si Ta Si Si Ta Si Si Ta Si Si Ta Si Si Ta Si Si Ta Si Si Ta Si Si Ta Si Si Ta Si Si Ta Si Si Ta Si Si Ta Si Si Ta Si Si Ta Si Si Ta Si Si Ta Si Si Er Er Er Er Er Er Er Er Er Er Er Er Er Er Er Er Er Er Er Er Er Er Er Er Er Er Er Er Er Er Er Er Er Er Er", "substrate_atoms": 72, "positions_from_the_learned_potential_A": [[1.19, 2.06, 6.87], [-1.23, 3.4, 6.76], [3.61, 0.73, 6.76], [2.38, 0.0, 8.96], [2.39, 2.82, 8.96], [-0.0, 1.31, 8.96], [3.58, 2.06, 11.13], [1.24, 3.47, 11.13], [1.14, 0.67, 11.13], [1.18, 2.06, 13.32], [-1.23, 3.47, 13.29], [3.62, 0.65, 13.33], [-2.38, 8.25, 15.54], [2.36, 2.84, 15.48], [0.04, 1.28, 15.54], [3.56, 2.16, 17.57], [1.22, 3.52, 17.73], [1.24, 0.71, 17.84], [-1.19, 6.19, 6.87], [-3.61, 7.53, 6.76], [1.22, 4.86, 6.76], [-0.0, 4.13, 8.96], [0.0, 6.95, 8.96], [-2.38, 5.44, 8.96], [1.19, 6.19, 11.13], [-1.14, 7.59, 11.13], [-1.24, 4.79, 11.13], [-1.18, 6.19, 13.32], [-3.62, 7.61, 13.33], [1.23, 4.79, 13.29], [-0.0, 4.13, 15.49], [-0.04, 6.98, 15.54], [-2.36, 5.42, 15.47], [1.21, 6.24, 17.62], [-1.26, 7.56, 17.87], [-1.22, 4.74, 17.73], [5.96, 2.06, 6.87], [3.54, 3.4, 6.76], [8.37, 0.73, 6.76], [7.15, 0.0, 8.96], [7.15, 2.82, 8.96], [4.77, 1.31, 8.96], [8.34, 2.06, 11.13], [6.01, 3.47, 11.13], [5.91, 0.67, 11.13], [5.95, 2.06, 13.3], [3.48, 3.45, 13.26], [8.4, 0.65, 13.34], [7.15, 0.0, 15.56], [7.21, 2.77, 15.42], [4.76, 1.31, 15.49], [8.34, 2.03, 17.61], [5.95, 3.41, 17.39], [5.88, 0.84, 17.86], [3.58, 6.19, 6.87], [1.16, 7.53, 6.76], [5.99, 4.86, 6.76], [4.77, 4.13, 8.96], [4.77, 6.95, 8.96], [2.38, 5.44, 8.96], [5.96, 6.19, 11.13], [3.63, 7.59, 11.13], [3.52, 4.79, 11.13], [3.58, 6.2, 13.3], [1.14, 7.61, 13.34], [6.05, 4.81, 13.26], [4.77, 4.13, 15.32], [4.77, 6.95, 15.49], [2.32, 5.48, 15.42], [5.96, 6.09, 17.57], [3.66, 7.42, 17.84], [3.58, 4.85, 17.39], [0.39, 2.4, 31.64], [-0.97, 3.96, 28.89], [0.4, 2.39, 26.02], [-0.99, 3.93, 23.15], [0.53, 2.39, 20.25], [-3.7, 7.11, 31.64], [9.25, 0.42, 28.89], [-3.69, 7.11, 26.02], [9.27, 0.42, 23.2], [-3.74, 7.27, 20.3], [7.2, 0.04, 31.64], [5.84, 1.6, 28.89], [7.21, 0.03, 26.02], [5.86, 1.6, 23.18], [7.22, 0.03, 20.35], [6.52, 3.58, 31.64], [5.16, 5.14, 28.89], [6.53, 3.57, 26.02], [5.18, 5.14, 23.07], [6.5, 3.41, 20.02], [3.11, 4.76, 31.64], [1.76, 6.32, 28.89], [3.12, 4.75, 26.02], [1.75, 6.29, 23.14], [3.07, 4.83, 20.04], [-0.29, 5.93, 31.64], [-1.65, 7.5, 28.89], [-0.28, 5.93, 26.02], [-1.65, 7.52, 23.19], [-0.5, 5.85, 20.27], [3.79, 1.22, 31.64], [2.44, 2.78, 28.89], [3.8, 1.21, 26.02], [2.47, 2.81, 23.14], [3.91, 1.0, 20.33]], "relaxed_positions_A": [[1.19, 2.06, 6.87], [-1.23, 3.4, 6.76], [3.61, 0.73, 6.76], [2.38, 0.0, 8.96], [2.39, 2.82, 8.96], [-0.0, 1.31, 8.96], [3.58, 2.06, 11.13], [1.24, 3.47, 11.13], [1.14, 0.67, 11.13], [1.17, 2.06, 13.32], [-1.23, 3.47, 13.31], [3.62, 0.67, 13.34], [-2.38, 8.26, 15.55], [2.37, 2.85, 15.5], [0.03, 1.28, 15.57], [3.55, 2.15, 17.6], [1.22, 3.53, 17.81], [1.25, 0.72, 17.88], [-1.19, 6.19, 6.87], [-3.61, 7.53, 6.76], [1.22, 4.86, 6.76], [-0.0, 4.13, 8.96], [0.0, 6.95, 8.96], [-2.38, 5.44, 8.96], [1.19, 6.19, 11.13], [-1.14, 7.59, 11.13], [-1.24, 4.79, 11.13], [-1.17, 6.2, 13.32], [-3.62, 7.59, 13.33], [1.23, 4.79, 13.31], [0.0, 4.13, 15.51], [-0.03, 6.98, 15.58], [-2.36, 5.42, 15.49], [1.19, 6.24, 17.66], [-1.29, 7.55, 17.94], [-1.23, 4.76, 17.77], [5.96, 2.06, 6.87], [3.54, 3.4, 6.76], [8.37, 0.73, 6.76], [7.15, 0.0, 8.96], [7.15, 2.82, 8.96], [4.77, 1.31, 8.96], [8.34, 2.06, 11.13], [6.01, 3.47, 11.13], [5.91, 0.67, 11.13], [5.95, 2.07, 13.32], [3.48, 3.46, 13.28], [8.38, 0.66, 13.36], [7.15, 0.01, 15.64], [7.19, 2.8, 15.47], [4.77, 1.3, 15.54], [8.36, 2.06, 17.65], [5.92, 3.4, 17.46], [5.91, 0.87, 18.01], [3.58, 6.19, 6.87], [1.16, 7.53, 6.76], [5.99, 4.86, 6.76], [4.77, 4.13, 8.96], [4.77, 6.95, 8.96], [2.38, 5.44, 8.96], [5.96, 6.19, 11.13], [3.63, 7.59, 11.13], [3.52, 4.79, 11.13], [3.58, 6.19, 13.32], [1.15, 7.6, 13.37], [6.05, 4.8, 13.28], [4.77, 4.14, 15.36], [4.76, 6.97, 15.52], [2.33, 5.46, 15.47], [5.96, 6.1, 17.58], [3.65, 7.39, 18.0], [3.58, 4.87, 17.46], [0.36, 2.35, 31.42], [-0.99, 3.92, 28.67], [0.37, 2.35, 25.8], [-0.99, 3.87, 23.08], [0.56, 2.38, 20.26], [-3.73, 7.07, 31.42], [9.22, 0.38, 28.67], [-3.71, 7.06, 25.8], [9.3, 0.38, 23.14], [-3.75, 7.3, 20.25], [7.17, -0.0, 31.42], [5.82, 1.56, 28.67], [7.18, -0.01, 25.8], [5.84, 1.58, 23.12], [7.24, 0.06, 20.46], [6.49, 3.53, 31.42], [5.13, 5.1, 28.67], [6.5, 3.53, 25.8], [5.19, 5.12, 22.98], [6.52, 3.4, 20.05], [3.09, 4.71, 31.42], [1.73, 6.28, 28.67], [3.1, 4.71, 25.8], [1.74, 6.23, 23.06], [3.05, 4.86, 20.05], [-0.32, 5.89, 31.42], [-1.68, 7.46, 28.67], [-0.31, 5.89, 25.8], [-1.64, 7.47, 23.08], [-0.5, 5.81, 20.25], [3.77, 1.17, 31.42], [2.41, 2.74, 28.67], [3.78, 1.17, 25.8], [2.48, 2.78, 23.08], [3.99, 0.95, 20.29]], "largest_force_eV_per_A": 0.034}, "run_times": ["structure search with the learned potential PET-MAD and D3 (107 atoms): 183 s on 16 vCPUs (AMD EPYC).", "r²SCAN+rVV10 relaxation of a slab in our DFT code, 3 runs (35 to 107 atoms): 55 to 385 s each on 16 vCPUs (AMD EPYC, Intel Xeon).", "r²SCAN+rVV10 single point of a slab in our DFT code, 3 runs (35 to 107 atoms): 23 to 367 s each on 16 vCPUs (AMD EPYC, Intel Xeon)."]}